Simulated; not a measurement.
{"formula": "TlMoO2F3", "space_group": "Imma", "property": "relaxed structure and formation energy", "method": {"name": "r²SCAN+rVV10", "program": "our DFT code", "known_error": "On crystals of molecules or chains in our tests, it missed measured formation enthalpies by 0.07 eV per atom and volumes by 3% on average; but in 131 F-rich crystals, r²SCAN+rVV10, mostly without a U, made every volume smaller than the measured one, by 6% on average. Its competing phases and elements may have used any of our builds. Put on one zero, their energies agreed within 0.13 meV per atom in nine of ten, but about one magnetic run in fifty ended in another state."}, "notes": ["A learned potential took the relaxation's first steps, and DFT finished it. No distortion of lower symmetry was looked for, except any that an order of spins or orbitals brings, so the crystal may be unstable against one.", "The values with spin–orbit coupling rest on a further run, with no atom moved. All the others leave it out. In our tests on six compounds, our DFT code and VASP differed by 0.01 eV per atom on average in the coupling's effect on the formation energy.", "The hull is built from a list of measured and predicted phases of these elements, in the same method. Most of those were relaxed by a learned potential and then loosely by DFT, which in a few left the potential's cell as it was.", "In our tests the cohesive energies of 22 transition metals missed by 0.4 eV per atom on average, and a compound carries its elements' errors in proportion.", "Without spin–orbit coupling, which lowers free atoms of Tl, Pb, Bi and Po, the cohesive energy is too high.", "A label such as F1 counts that element's sites, in the structure's order.", "The formation energy is relative to hcp Tl, bcc Mo, O₂ molecules and F₂ molecules.", "Our list of phases has no other structure of this formula, so none was compared.", "In a wide-gap oxide of Ti, V, Nb, Ta, Mo or W, the gap in r²SCAN+rVV10 is typically 0 to 15% below the measured edge of absorption, by our tests."], "values": {"formation_energy_eV_per_atom": -2.355, "energy_above_hull_meV_per_atom": 0, "cohesive_energy_eV_per_atom": 4.74, "band_gap_eV": 3.49, "gap_is_direct": false, "least_direct_gap_eV": 3.63, "density_g_per_cm3": 5.78, "volume_Å3_per_atom": 15.98, "magnetic_order": "none", "formation_energy_with_spin_orbit_eV_per_atom": -2.325, "band_gap_with_spin_orbit_eV": 3.45, "least_direct_gap_with_spin_orbit_eV": 3.6, "dimensions_of_bonding": 1, "is_polar": false, "nearest_neighbours_Å": {"Mo–O": 1.7, "Mo–F": 1.9, "Tl–O": 2.7}, "neighbours": {"Tl": "2 O at 2.70 Å (62° apart) [4 more O at 3.64 Å]", "Mo": "2 O at 1.70 Å (103° apart) and 4 F (2 at 1.90 and 2 at 2.14 Å) [MoO₂F₄ octahedron, uneven bonds, angles 79 to 103°]", "O": "1 Mo at 1.70 Å and 1 Tl at 2.70 Å (Mo–O–Tl 160°)", "F1": "2 Mo at 2.14 Å (180° apart)", "F2": "1 Mo at 1.90 Å"}, "shortest_distances_of_other_pairs_Å": {"Tl–F": 3.02}, "lowest_mixture_of_other_formulas": [{"formula": "Tl2MoO2F4", "space_group": "Ama2", "share_of_atoms": 0.643, "formation_energy_eV_per_atom": -2.29, "structure_is_by_analogy": true}, {"formula": "MoO2F2", "space_group": "Cmcm", "share_of_atoms": 0.357, "formation_energy_eV_per_atom": -2.448, "structure_is_from": "Alexandria"}], "energy_above_that_mixture_meV_per_atom": -9}, "structure": {"cell": {"a": 5.433, "b": 6.292, "c": 13.089}, "sites": [["Tl", "4e", 0, 0.25, 0.6342], ["Mo", "4e", 0, 0.25, 0.1238], ["O", "8i", 0.2557, 0.25, 0.4572], ["F", "4c", 0.25, 0.25, 0.25], ["F", "8h", 0, 0.0444, 0.8425]], "relaxed_in": "r²SCAN+rVV10", "before_relaxation": {"source": "a calculated one from the Open Quantum Materials Database", "space_group": "Imma", "cell": {"a": 5.353, "b": 6.183, "c": 13.062}, "sites": [["Tl", "4e", 0, 0.25, 0.6362], ["Mo", "4e", 0, 0.25, 0.1223], ["O", "8i", 0.249, 0.25, 0.4599], ["F", "4c", 0.25, 0.25, 0.25], ["F", "8h", 0, 0.0522, 0.8436]]}}, "notes_on_the_results": {"notes": ["Through its 2 O and 4 F, Mo shares corners with 2 Mo (Mo–F–Mo 180°). That count leaves out Tl.", "The strongest bonds, judged by their lengths, form chains, and the shortest contact between those is F–F at 2.59 Å.", "The relaxed crystal is itself among the listed phases, one from OQMD.", "No moments survive from a start with parallel spins.", "The band gap is indirect, from a point near k = (0.38, 0, 0) to Γ. The least direct gap lies at a point near k = (0.46, 0, 0.07). Here k is in the reciprocal axes of the conventional cell."]}, "run_times": {"relaxation_and_ground_state": ["The learned potential PET-MAD, first guess at the structure, which DFT may not use (14 atoms): 16 s on 4 vCPUs (AMD EPYC).", "Our DFT code, r²SCAN+rVV10 single point, 2 runs (14 atoms): 7 s (32 k-points) and 15 s (48 k-points, spin-polarised) on 4 vCPUs.", "Our DFT code, r²SCAN+rVV10 relaxation, 2 runs (14 atoms): 7 s (160 k-points, 2 steps) and 12 s (48 k-points, 10 steps) on 16 vCPUs (AMD EPYC).", "Our DFT code, r²SCAN+rVV10 single point with band energies (14 atoms, 48 k-points, bands at 63 k-points): 7 s on 16 vCPUs (AMD EPYC).", "Our DFT code, r²SCAN+rVV10 single point with band energies, 3 runs (14 atoms, 48 k-points): from 10 s (bands at 17 k-points) to 15 s (bands at 10 k-points) on 4 vCPUs, summing to 36 s.", "Our DFT code, r²SCAN+rVV10+SOC single point with band energies (14 atoms, 32 k-points, bands at 13 k-points): 17 s on 16 vCPUs (Intel Xeon).", "Together these used 16 vCPU-minutes."]}}